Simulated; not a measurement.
{"formula": "LaPdPtSi", "space_group": "P4/nmm", "property": "optical response and colour of a metal", "method": {"name": "r²SCAN", "program": "dft", "known_error": "In our tests on 21 metals, its reflectance near 633 nm missed the measured one by 4 percentage points in the median, but by 19 to 28 in copper, TiN and AuAl₂, and in an earlier test by 38 in VN."}, "notes": ["The spectrum is that of independent particles, without local fields or spin–orbit coupling. The free electrons' damping isn't calculated, but taken as 0.1 eV. The transitions between bands are smeared by 0.1 eV, and their lifetimes, which would smooth peaks and dips, are left out.", "A reflectance is a flat surface's at normal incidence, and the colour is that of its mirror reflection in daylight. They and ε are means over polarisations. The film is free-standing and has that mean ε, and the sunlight is AM1.5G. The sphere is far smaller than the wavelength, and a value for a range is a mean over photon energy. The dip is the lowest clear local minimum from 390 to 750 nm, and its place is only rough.", "r²SCAN misplaces the f levels of La, so the transitions from or to them are unreliable.", "The lowest plasmon is taken as the first energy at which ε₁ rises through zero with an ε₂ under 2, or under 5 if that zero is sharp. The strongest peak of energy loss can lie far higher. Over 8 eV ε₁ often grazes zero, so the plasmon can be many eV wide, and another zero could have counted. Its energy hasn't been tested against measurement."], "values": {"unscreened_plasma_energy_of_free_electrons_eV": 4.46, "least_unscreened_plasma_energy_over_polarisations_eV": 4.26, "polarisation_of_plasmon_and_onset": "none, as they are those of the mean ε", "lowest_plasmon_eV": 12.38, "interband_onset_eV": null, "reflectance_percent": {"450 nm": 41, "550 nm": 45, "633 nm": 44, "650 nm": 43}, "permittivity_at_633_nm": {"ε1": 4.6, "ε2": 14}, "dip_in_reflectance": {"wavelength_nm": 420, "reflectance_percent": 37}, "interband_ε2": {"0.5 eV": 50, "0.75 eV": 20, "1 eV": 14, "1.25 eV": 14, "1.5 eV": 13, "2 eV": 15, "3 eV": 10, "5 eV": 8.6}, "colour_CIELAB": {"L*": 73, "a*": -2, "b*": 4, "C*": 5}, "sunlight_absorbed_by_an_opaque_piece_percent": 48, "daylight_through_a_10_nm_film_percent": 31, "width_of_hyperbolic_range_eV": 0.0, "absorption_of_a_small_sphere_in_water_um2_per_um3": {"400 to 700 nm": 17, "700 to 1350 nm": 9.3}, "mean_interband_ε2_from_800_to_2500_nm": 18}, "structure": {"origin_choice": 2, "cell": {"a": 4.117, "c": 9.682}, "sites": [["La", "2c", 0.25, 0.25, 0.2886], ["Pd", "2a", 0.75, 0.25, 0], ["Pt", "2c", 0.25, 0.25, 0.6174], ["Si", "2c", 0.25, 0.25, 0.8651]], "relaxed_in": "r²SCAN", "starting_structure": "a calculated one from the Alexandria database"}, "ground_state": {"method": "r²SCAN", "program": "dft", "energy_above_hull_meV_per_atom": 105, "magnetic_order": "none"}, "notes_on_the_results": {"notes": ["The free electrons' plasma energy is 4.46 eV (4.6 across c and 4.3 along c). The mean ε₁ first rises through zero at 1.49 eV, but with an ε₂ of 14 that is too damped to count as a plasmon. The lowest zero that is sharp, or has little loss, is the plasmon at 12.38 eV.", "Up to 8 eV, the mean ε₂ of the transitions between bands has a local peak of 13 at 3.6 eV. It is already over 1 at 0.3 eV, the lowest energy that is looked at, so no onset is given. A clear window, in which it stays under 1 just above the plasmon, is looked for only where the plasmon lies under 5 eV.", "At 633 nm, depending on the polarisation, it reflects 42% across c and 47% along c, a contrast of 5 points.", "The absorption of a small sphere of it in water has no strong, clear peak between 0.5 and 5 eV, but rises to 53 μm² per μm³ by 5 eV. The sphere's plasmon needs ε₁ near −3.5 and a small ε₂.", "From 3.80 eV to 4.37 eV, ε₁ is negative for one polarisation and positive for another, and that is the widest of several such stretches. But to count as hyperbolic it has to be larger in size than ε₂ in both, and no such range is 0.05 eV wide. Within that stretch it comes nearest at 4.24 eV, where ε is −0.76 + 9.9i across c and 0.94 + 12i along c."]}, "run_times": {"this_property": ["r²SCAN single point with independent-particle optics (8 atoms, 384 k-points, 192-point k-mesh for the optics, 145 bands, k·p interpolation between the k-points): 81 s on 4 vCPUs (Intel Xeon)."]}}